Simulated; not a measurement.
{"material": "amorphous AlYO₃ on GaN", "family": "amorphous insulators on GaN and silicon carbide", "design": {"channel": "GaN", "host": "Y", "guest": "Al", "share": 0.5, "nitrogen": 0}, "what": "one periodic stack of amorphous AlYO₃ and GaN(0001), with two interfaces", "formula": "Al23Ga120Y23H18N120O78", "method": "Quenched from the melt with the learned potential PET-MAD, and partly relaxed in r²SCAN with the channel's inner planes held. The barriers use this stack's line-up, HSE06 edges for the channel, and dielectric-dependent PBE0 edges for the vibrating glass. The channel is two mirrored halves, whose backs are capped with hydrogen and face each other across a gap.", "check_against_measurements": {"summary": "Barriers for holes were compared with 18 photoemission values from three groups, mostly of simple oxides on GaN. A change of insulator within one group's values was 0.63 eV off, against 1.03 eV for predicting no change, but among the metal oxides alone it was hardly better than predicting no change. Barriers for electrons failed the same check (1.6 eV off, no better than no change), and oxynitrides, the interface's own dipole and the other properties are unchecked.", "properties": {"barrier for holes": {"bar": "missed, with an error in a change of 0.63 eV, where 0.5 was allowed and predicting no change gives 1.03", "least_change_taken_as_resolved": "0.65 eV"}}, "failed": {"barrier for electrons": "an error in a change of 1.63 eV, against a bar of 0.50 and 1.60 for predicting no change"}}, "known_limit": "Against 12 measured cases on GaN and SiC, ten of this method's conduction edges were within about 0.8 eV, as often high as low. MgO's was about 3 eV too low, and that of an oxide of Al and Ti 1.5 eV too high. So a change in the barrier for electrons between insulators was no better than predicting none.", "caveats": ["By our own rule, a cell is partly crystallised if its cations' strongest Bragg peak is over half a perfect crystal's. Glassy ones have 0.15 to 0.4 of it, and some lie between.", "The hybrid's gaps of these glasses can miss those of real films by about 2 eV either way. Silica's is 9.9 eV against a measured 8.9 (Afanas'ev and Stesmans, 2000), and MgO's barriers on GaN are 2.3 eV for holes and 0.1 for electrons, against a measured 1.2 and 2.8 (Supardan and colleagues, 2019)."], "against_photoemission": "This very pair wasn't compared. In the check's Al₂O₃ on GaN, the insulator's conduction edge over the channel's valence edge is 0.13 eV above the median of 3 series of measurements (whose values span 0.8 eV), and the barrier for holes is within 0.1 eV of the median of 2 series of measurements (whose values span 0.8 eV). In the check's Al₀.₆₄Ti₀.₃₆O₁.₆₈ on GaN, the insulator's conduction edge over the channel's valence edge is 1.55 eV above one group's measured value, and the barrier for holes is 0.66 eV above one group's measured value. This design may miss by another amount.", "quench_ps": 13.8, "partly_crystallised": false, "strongest_bragg_peak_of_the_cations": 0.175, "barriers_ev": {"electrons": 1.952, "holes": 1.312}, "r2scan_gap_at_one_k_point_ev": 2.394, "largest_force_left_ev_angstrom": 0.04, "structure_from_learned_potential": {"lattice_angstrom": [[9.567, 5.524, 0.0], [-9.567, 5.524, 0.0], [0.0, 0.0, 46.889]], "sites_fractional": [["Ga", 0.0018, 0.5046, 0.5977], ["Ga", 0.17, 0.8406, 0.5988], ["Ga", 0.0022, 0.999, 0.5965], ["Ga", 0.1573, 0.3278, 0.5999], ["Ga", 0.3317, 0.6626, 0.5914], ["Ga", 0.3433, 0.1758, 0.5996], ["Ga", 0.509, 0.5013, 0.5989], ["Ga", 0.6661, 0.8295, 0.5986], ["Ga", 0.4969, 0.0008, 0.5983], ["Ga", 0.681, 0.3346, 0.6013], ["Ga", 0.8363, 0.6699, 0.599], ["Ga", 0.8275, 0.1564, 0.5985], ["N", 0.17, 0.6716, 0.5842], ["N", 0.3344, 0.0055, 0.5844], ["N", 0.1712, 0.17, 0.5853], ["N", 0.3326, 0.4945, 0.586], ["N", 0.4998, 0.8315, 0.5852], ["N", 0.5123, 0.3371, 0.5857], ["N", 0.6689, 0.6679, 0.5844], ["N", 0.8314, 0.9947, 0.5839], ["N", 0.6661, 0.1628, 0.5847], ["N", 0.8359, 0.5033, 0.5847], ["N", 0.0019, 0.8329, 0.5837], ["N", 0.994, 0.3307, 0.5853], ["Ga", 0.1653, 0.6677, 0.5421], ["Ga", 0.3331, 0.001, 0.5432], ["Ga", 0.1679, 0.167, 0.5434], ["Ga", 0.3333, 0.497, 0.5428], ["Ga", 0.502, 0.8351, 0.5425], ["Ga", 0.5023, 0.3333, 0.5438], ["Ga", 0.6675, 0.6669, 0.5431], ["Ga", 0.8332, 0.9996, 0.5427], ["Ga", 0.6669, 0.1671, 0.5433], ["Ga", 0.8324, 0.4999, 0.5434], ["Ga", 0.9998, 0.8328, 0.5428], ["Ga", 0.9989, 0.3326, 0.5434], ["N", 0.0, 0.5, 0.5293], ["N", 0.1667, 0.8333, 0.5293], ["N", 0.0, 0.0, 0.5293], ["N", 0.1667, 0.3333, 0.5293], ["N", 0.3333, 0.6667, 0.5293], ["N", 0.3333, 0.1667, 0.5293], ["N", 0.5, 0.5, 0.5293], ["N", 0.6667, 0.8333, 0.5293], ["N", 0.5, 0.0, 0.5293], ["N", 0.6667, 0.3333, 0.5293], ["N", 0.8333, 0.6667, 0.5293], ["N", 0.8333, 0.1667, 0.5293], ["Ga", 0.0, 0.5, 0.4876], ["Ga", 0.1667, 0.8333, 0.4876], ["Ga", 0.0, 0.0, 0.4876], ["Ga", 0.1667, 0.3333, 0.4876], ["Ga", 0.3333, 0.6667, 0.4876], ["Ga", 0.3333, 0.1667, 0.4876], ["Ga", 0.5, 0.5, 0.4876], ["Ga", 0.6667, 0.8333, 0.4876], ["Ga", 0.5, 0.0, 0.4876], ["Ga", 0.6667, 0.3333, 0.4876], ["Ga", 0.8333, 0.6667, 0.4876], ["Ga", 0.8333, 0.1667, 0.4876], ["N", 0.1667, 0.6667, 0.474], ["N", 0.3333, 1.0, 0.474], ["N", 0.1667, 0.1667, 0.474], ["N", 0.3333, 0.5, 0.474], ["N", 0.5, 0.8333, 0.474], ["N", 0.5, 0.3333, 0.474], ["N", 0.6667, 0.6667, 0.474], ["N", 0.8333, 1.0, 0.474], ["N", 0.6667, 0.1667, 0.474], ["N", 0.8333, 0.5, 0.474], ["N", 0.0, 0.8333, 0.474], ["N", 1.0, 0.3333, 0.474], ["Ga", 0.1667, 0.6667, 0.4322], ["Ga", 0.3333, 1.0, 0.4322], ["Ga", 0.1667, 0.1667, 0.4322], ["Ga", 0.3333, 0.5, 0.4322], ["Ga", 0.5, 0.8333, 0.4322], ["Ga", 0.5, 0.3333, 0.4322], ["Ga", 0.6667, 0.6667, 0.4322], ["Ga", 0.8333, 1.0, 0.4322], ["Ga", 0.6667, 0.1667, 0.4322], ["Ga", 0.8333, 0.5, 0.4322], ["Ga", 0.0, 0.8333, 0.4322], ["Ga", 1.0, 0.3333, 0.4322], ["N", 0.0, 0.5, 0.4186], ["N", 0.1667, 0.8333, 0.4186], ["N", 0.0, 0.0, 0.4186], ["N", 0.1667, 0.3333, 0.4186], ["N", 0.3333, 0.6667, 0.4186], ["N", 0.3333, 0.1667, 0.4186], ["N", 0.5, 0.5, 0.4186], ["N", 0.6667, 0.8333, 0.4186], ["N", 0.5, 0.0, 0.4186], ["N", 0.6667, 0.3333, 0.4186], ["N", 0.8333, 0.6667, 0.4186], ["N", 0.8333, 0.1667, 0.4186], ["Ga", 0.0, 0.5, 0.3768], ["Ga", 0.1667, 0.8333, 0.3768], ["Ga", 0.0, 0.0, 0.3768], ["Ga", 0.1667, 0.3333, 0.3768], ["Ga", 0.3333, 0.6667, 0.3768], ["Ga", 0.3333, 0.1667, 0.3768], ["Ga", 0.5, 0.5, 0.3768], ["Ga", 0.6667, 0.8333, 0.3768], ["Ga", 0.5, 0.0, 0.3768], ["Ga", 0.6667, 0.3333, 0.3768], ["Ga", 0.8333, 0.6667, 0.3768], ["Ga", 0.8333, 0.1667, 0.3768], ["N", 0.1667, 0.6667, 0.3632], ["N", 0.3333, 1.0, 0.3632], ["N", 0.1667, 0.1667, 0.3632], ["N", 0.3333, 0.5, 0.3632], ["N", 0.5, 0.8333, 0.3632], ["N", 0.5, 0.3333, 0.3632], ["N", 0.6667, 0.6667, 0.3632], ["N", 0.8333, 1.0, 0.3632], ["N", 0.6667, 0.1667, 0.3632], ["N", 0.8333, 0.5, 0.3632], ["N", 0.0, 0.8333, 0.3632], ["N", 1.0, 0.3333, 0.3632], ["H", 0.3333, 1.0, 0.3414], ["H", 0.1667, 0.1667, 0.3414], ["H", 0.3333, 0.5, 0.3414], ["H", 0.5, 0.8333, 0.3414], ["H", 0.6667, 0.6667, 0.3414], ["H", 0.6667, 0.1667, 0.3414], ["H", 0.8333, 0.5, 0.3414], ["H", 0.0, 0.8333, 0.3414], ["H", 1.0, 0.3333, 0.3414], ["Ga", 0.0029, 0.5003, 0.0031], ["Ga", 0.1691, 0.8334, 0.0002], ["Ga", 0.9968, 0.0013, 0.9991], ["Ga", 0.1691, 0.3367, 0.0007], ["Ga", 0.3405, 0.6752, 0.997], ["Ga", 0.3276, 0.167, 0.9972], ["Ga", 0.5056, 0.5016, 0.0035], ["Ga", 0.664, 0.8373, 0.0015], ["Ga", 0.4958, 0.0029, 0.0004], ["Ga", 0.6673, 0.3306, 0.9971], ["Ga", 0.8392, 0.669, 0.0002], ["Ga", 0.8361, 0.1682, 0.0015], ["N", 0.172, 0.6678, 0.0139], ["N", 0.3294, 0.0041, 0.0135], ["N", 0.1643, 0.168, 0.0131], ["N", 0.3362, 0.5048, 0.0128], ["N", 0.4985, 0.8376, 0.0147], ["N", 0.4986, 0.3274, 0.0129], ["N", 0.6741, 0.6738, 0.0142], ["N", 0.8331, 0.0013, 0.0146], ["N", 0.6678, 0.1682, 0.0128], ["N", 0.8321, 0.4983, 0.0138], ["N", 0.002, 0.8367, 0.013], ["N", 0.0027, 0.334, 0.0149], ["Ga", 0.1687, 0.6675, 0.0553], ["Ga", 0.3327, 0.0009, 0.055], ["Ga", 0.1667, 0.1665, 0.0549], ["Ga", 0.3333, 0.5014, 0.055], ["Ga", 0.4992, 0.8335, 0.0555], ["Ga", 0.4996, 0.3309, 0.0549], ["Ga", 0.6686, 0.6686, 0.0558], ["Ga", 0.8337, 0.0001, 0.0557], ["Ga", 0.6665, 0.1672, 0.0549], ["Ga", 0.8322, 0.4993, 0.0553], ["Ga", 0.0003, 0.834, 0.055], ["Ga", 0.0006, 0.3331, 0.0561], ["N", 0.0, 0.5, 0.069], ["N", 0.1667, 0.8333, 0.069], ["N", 0.0, 0.0, 0.069], ["N", 0.1667, 0.3333, 0.069], ["N", 0.3333, 0.6667, 0.069], ["N", 0.3333, 0.1667, 0.069], ["N", 0.5, 0.5, 0.069], ["N", 0.6667, 0.8333, 0.069], ["N", 0.5, 0.0, 0.069], ["N", 0.6667, 0.3333, 0.069], ["N", 0.8333, 0.6667, 0.069], ["N", 0.8333, 0.1667, 0.069], ["Ga", 0.0, 0.5, 0.1108], ["Ga", 0.1667, 0.8333, 0.1108], ["Ga", 0.0, 0.0, 0.1108], ["Ga", 0.1667, 0.3333, 0.1108], ["Ga", 0.3333, 0.6667, 0.1108], ["Ga", 0.3333, 0.1667, 0.1108], ["Ga", 0.5, 0.5, 0.1108], ["Ga", 0.6667, 0.8333, 0.1108], ["Ga", 0.5, 0.0, 0.1108], ["Ga", 0.6667, 0.3333, 0.1108], ["Ga", 0.8333, 0.6667, 0.1108], ["Ga", 0.8333, 0.1667, 0.1108], ["N", 0.1667, 0.6667, 0.1244], ["N", 0.3333, 1.0, 0.1244], ["N", 0.1667, 0.1667, 0.1244], ["N", 0.3333, 0.5, 0.1244], ["N", 0.5, 0.8333, 0.1244], ["N", 0.5, 0.3333, 0.1244], ["N", 0.6667, 0.6667, 0.1244], ["N", 0.8333, 1.0, 0.1244], ["N", 0.6667, 0.1667, 0.1244], ["N", 0.8333, 0.5, 0.1244], ["N", 0.0, 0.8333, 0.1244], ["N", 1.0, 0.3333, 0.1244], ["Ga", 0.1667, 0.6667, 0.1662], ["Ga", 0.3333, 1.0, 0.1662], ["Ga", 0.1667, 0.1667, 0.1662], ["Ga", 0.3333, 0.5, 0.1662], ["Ga", 0.5, 0.8333, 0.1662], ["Ga", 0.5, 0.3333, 0.1662], ["Ga", 0.6667, 0.6667, 0.1662], ["Ga", 0.8333, 1.0, 0.1662], ["Ga", 0.6667, 0.1667, 0.1662], ["Ga", 0.8333, 0.5, 0.1662], ["Ga", 0.0, 0.8333, 0.1662], ["Ga", 1.0, 0.3333, 0.1662], ["N", 0.0, 0.5, 0.1798], ["N", 0.1667, 0.8333, 0.1798], ["N", 0.0, 0.0, 0.1798], ["N", 0.1667, 0.3333, 0.1798], ["N", 0.3333, 0.6667, 0.1798], ["N", 0.3333, 0.1667, 0.1798], ["N", 0.5, 0.5, 0.1798], ["N", 0.6667, 0.8333, 0.1798], ["N", 0.5, 0.0, 0.1798], ["N", 0.6667, 0.3333, 0.1798], ["N", 0.8333, 0.6667, 0.1798], ["N", 0.8333, 0.1667, 0.1798], ["Ga", 0.0, 0.5, 0.2216], ["Ga", 0.1667, 0.8333, 0.2216], ["Ga", 0.0, 0.0, 0.2216], ["Ga", 0.1667, 0.3333, 0.2216], ["Ga", 0.3333, 0.6667, 0.2216], ["Ga", 0.3333, 0.1667, 0.2216], ["Ga", 0.5, 0.5, 0.2216], ["Ga", 0.6667, 0.8333, 0.2216], ["Ga", 0.5, 0.0, 0.2216], ["Ga", 0.6667, 0.3333, 0.2216], ["Ga", 0.8333, 0.6667, 0.2216], ["Ga", 0.8333, 0.1667, 0.2216], ["N", 0.1667, 0.6667, 0.2352], ["N", 0.3333, 1.0, 0.2352], ["N", 0.1667, 0.1667, 0.2352], ["N", 0.3333, 0.5, 0.2352], ["N", 0.5, 0.8333, 0.2352], ["N", 0.5, 0.3333, 0.2352], ["N", 0.6667, 0.6667, 0.2352], ["N", 0.8333, 1.0, 0.2352], ["N", 0.6667, 0.1667, 0.2352], ["N", 0.8333, 0.5, 0.2352], ["N", 0.0, 0.8333, 0.2352], ["N", 1.0, 0.3333, 0.2352], ["H", 0.3333, 1.0, 0.257], ["H", 0.1667, 0.1667, 0.257], ["H", 0.3333, 0.5, 0.257], ["H", 0.5, 0.8333, 0.257], ["H", 0.6667, 0.6667, 0.257], ["H", 0.6667, 0.1667, 0.257], ["H", 0.8333, 0.5, 0.257], ["H", 0.0, 0.8333, 0.257], ["H", 1.0, 0.3333, 0.257], ["Al", 0.6818, 0.5024, 0.9487], ["Al", 0.1747, 0.2765, 0.8327], ["O", 0.8594, 0.4419, 0.7409], ["O", 0.5221, 0.519, 0.6379], ["O", 0.0142, 0.4921, 0.9632], ["O", 0.2867, 0.7881, 0.6976], ["O", 0.3238, 0.2672, 0.8462], ["Y", 0.2583, 0.5388, 0.7722], ["O", 0.4655, 0.9985, 0.9621], ["O", 0.0752, 0.5803, 0.7827], ["Al", 0.2311, 0.6097, 0.6966], ["Y", 0.7476, 0.4091, 0.8381], ["O", 0.9479, 0.5974, 0.8539], ["O", 0.8621, 0.0631, 0.8708], ["O", 0.0906, 0.1244, 0.8115], ["O", 0.6203, 0.3223, 0.7061], ["O", 0.8337, 0.5697, 0.8], ["O", 0.3879, 0.7063, 0.9586], ["O", 0.3638, 0.2057, 0.639], ["Y", 0.9474, 0.7672, 0.8257], ["O", 0.4865, 0.6077, 0.7611], ["Al", 0.7315, 0.0724, 0.85], ["O", 0.7194, 0.2147, 0.8606], ["O", 0.5668, 0.7446, 0.8986], ["O", 0.2319, 0.1782, 0.752], ["O", 0.676, 0.0354, 0.9243], ["Y", 0.6511, 0.5915, 0.784], ["O", 0.0465, 0.5031, 0.6952], ["O", 0.3597, 0.0176, 0.7455], ["Y", 0.5529, 0.1734, 0.6662], ["Al", 0.798, 0.0057, 0.9443], ["O", 0.8375, 0.6774, 0.638], ["O", 0.0221, 0.527, 0.6362], ["O", 0.7417, 0.6041, 0.7438], ["O", 0.8278, 0.7904, 0.8637], ["O", 0.6762, 0.3448, 0.957], ["Al", 0.0021, 0.9711, 0.925], ["O", 0.4103, 0.8741, 0.9111], ["O", 0.8691, 0.1814, 0.9621], ["O", 0.5867, 0.4835, 0.8371], ["Y", 0.4754, 0.599, 0.9323], ["O", 0.7833, 0.3158, 0.7952], ["O", 0.9052, 0.227, 0.7044], ["O", 0.1623, 0.8547, 0.6373], ["O", 0.22, 0.2255, 0.6922], ["Y", 0.3012, 0.9799, 0.9287], ["O", 0.6695, 0.8335, 0.6394], ["O", 0.5766, 0.7633, 0.7044], ["Al", 0.8926, 0.477, 0.7785], ["O", 0.7562, 0.0737, 0.8132], ["O", 0.4796, 0.9882, 0.6367], ["O", 0.3506, 0.0683, 0.6924], ["Y", 0.0081, 0.6809, 0.6629], ["O", 0.0935, 0.1496, 0.9125], ["O", 0.2831, 0.1554, 0.9576], ["Y", 0.891, 0.017, 0.7905], ["O", 0.9583, 0.995, 0.9605], ["Y", 0.7242, 0.9914, 0.717], ["Al", 0.8388, 0.9758, 0.6509], ["Al", 0.9652, 0.384, 0.7245], ["O", 0.8302, 0.1222, 0.638], ["O", 0.9924, 0.9979, 0.6356], ["Al", 0.4537, 0.957, 0.7657], ["O", 0.1447, 0.8731, 0.8006], ["O", 0.3309, 0.7802, 0.7719], ["O", 0.7096, 0.4176, 0.8843], ["Al", 0.2445, 0.9072, 0.715], ["Y", 0.3315, 0.4055, 0.6623], ["O", 0.2912, 0.5513, 0.7246], ["Y", 0.1795, 0.0402, 0.6613], ["Y", 0.4855, 0.3657, 0.8839], ["O", 0.0099, 0.601, 0.9122], ["O", 0.654, 0.8693, 0.9629], ["Y", 0.0791, 0.1935, 0.7272], ["O", 0.5472, 0.514, 0.9661], ["O", 0.3245, 0.6029, 0.6668], ["Al", 0.4264, 0.3894, 0.8195], ["Al", 0.2321, 0.2586, 0.9371], ["O", 0.6038, 0.906, 0.8607], ["Y", 0.0863, 0.5266, 0.8767], ["Al", 0.6718, 0.1373, 0.791], ["Al", 0.7463, 0.4829, 0.7196], ["O", 0.828, 0.6171, 0.6937], ["O", 0.9785, 0.3233, 0.9102], ["Al", 0.5165, 0.8943, 0.9424], ["O", 0.8292, 0.9118, 0.9155], ["O", 0.8564, 0.6371, 0.9599], ["Al", 0.0041, 0.2057, 0.8877], ["O", 0.8437, 0.9204, 0.6861], ["O", 0.9066, 0.9932, 0.7441], ["Y", 0.6712, 0.2222, 0.9081], ["O", 0.1337, 0.3274, 0.6389], ["O", 0.0919, 0.3207, 0.8593], ["O", 0.6502, 0.5588, 0.9164], ["O", 0.2949, 0.6612, 0.8712], ["Y", 0.9202, 0.8069, 0.7249], ["O", 0.4577, 0.1763, 0.9045], ["O", 0.6041, 0.0309, 0.6882], ["Y", 0.4029, 0.2446, 0.7208], ["Al", 0.4537, 0.7978, 0.8821], ["Y", 0.4742, 0.8371, 0.6665], ["Al", 0.4735, 0.6059, 0.7235], ["Y", 0.2948, 0.1047, 0.7884], ["O", 0.4719, 0.3376, 0.7883], ["Al", 0.0048, 0.3403, 0.9474], ["O", 0.0875, 0.8736, 0.6937], ["O", 0.487, 0.4822, 0.7012], ["O", 0.8087, 0.8046, 0.7984], ["Y", 0.9451, 0.3289, 0.6575], ["Y", 0.8572, 0.6541, 0.8934], ["O", 0.0602, 0.3547, 0.7514], ["Al", 0.7383, 0.8706, 0.8813], ["O", 0.6394, 0.0275, 0.7594], ["O", 0.1599, 0.3394, 0.9598], ["O", 0.3492, 0.3913, 0.9149], ["O", 0.0768, 0.8789, 0.913], ["Al", 0.1603, 0.7625, 0.7751], ["O", 0.4908, 0.0716, 0.7958], ["O", 0.2882, 0.4273, 0.8108], ["O", 0.7279, 0.3169, 0.6387], ["Al", 0.0209, 0.6462, 0.9476], ["O", 0.1036, 0.7979, 0.7427], ["O", 0.1561, 0.8021, 0.9617], ["Y", 0.6762, 0.6599, 0.6685]]}, "structure_after_r2scan": {"lattice_angstrom": [[9.567, 5.524, 0.0], [-9.567, 5.524, 0.0], [0.0, 0.0, 46.889]], "sites_fractional": [["Ga", 0.0015, 0.5058, 0.5979], ["Ga", 0.1696, 0.842, 0.5991], ["Ga", 0.0015, 0.9994, 0.5966], ["Ga", 0.157, 0.3287, 0.6], ["Ga", 0.3316, 0.6637, 0.592], ["Ga", 0.3424, 0.1763, 0.5998], ["Ga", 0.5081, 0.5022, 0.5992], ["Ga", 0.6663, 0.8306, 0.5987], ["Ga", 0.497, 0.0017, 0.5984], ["Ga", 0.6801, 0.3352, 0.6013], ["Ga", 0.8358, 0.6702, 0.5992], ["Ga", 0.8278, 0.158, 0.5984], ["N", 0.1697, 0.6727, 0.5844], ["N", 0.3343, 0.0063, 0.5845], ["N", 0.1704, 0.1704, 0.5853], ["N", 0.3322, 0.4954, 0.5859], ["N", 0.5, 0.8325, 0.5852], ["N", 0.5116, 0.338, 0.5858], ["N", 0.6685, 0.6686, 0.5845], ["N", 0.8313, 0.9958, 0.5839], ["N", 0.6663, 0.1639, 0.5847], ["N", 0.8354, 0.5039, 0.5847], ["N", 0.0011, 0.8335, 0.5838], ["N", 0.9942, 0.3321, 0.5853], ["Ga", 0.1653, 0.6679, 0.5424], ["Ga", 0.3331, 0.0012, 0.5434], ["Ga", 0.1679, 0.1672, 0.5436], ["Ga", 0.3332, 0.4972, 0.543], ["Ga", 0.5019, 0.8352, 0.5427], ["Ga", 0.5023, 0.3335, 0.544], ["Ga", 0.6676, 0.6671, 0.5432], ["Ga", 0.8331, 0.9997, 0.5428], ["Ga", 0.667, 0.1672, 0.5434], ["Ga", 0.8324, 0.5001, 0.5435], ["Ga", 0.9997, 0.8328, 0.543], ["Ga", 0.9988, 0.3328, 0.5435], ["N", 0.0, 0.5, 0.5293], ["N", 0.1667, 0.8333, 0.5293], ["N", 0.0, 0.0, 0.5293], ["N", 0.1667, 0.3333, 0.5293], ["N", 0.3333, 0.6667, 0.5293], ["N", 0.3333, 0.1667, 0.5293], ["N", 0.5, 0.5, 0.5293], ["N", 0.6667, 0.8333, 0.5293], ["N", 0.5, 0.0, 0.5293], ["N", 0.6667, 0.3333, 0.5293], ["N", 0.8333, 0.6667, 0.5293], ["N", 0.8333, 0.1667, 0.5293], ["Ga", 0.0, 0.5, 0.4876], ["Ga", 0.1667, 0.8333, 0.4876], ["Ga", 0.0, 0.0, 0.4876], ["Ga", 0.1667, 0.3333, 0.4876], ["Ga", 0.3333, 0.6667, 0.4876], ["Ga", 0.3333, 0.1667, 0.4876], ["Ga", 0.5, 0.5, 0.4876], ["Ga", 0.6667, 0.8333, 0.4876], ["Ga", 0.5, 0.0, 0.4876], ["Ga", 0.6667, 0.3333, 0.4876], ["Ga", 0.8333, 0.6667, 0.4876], ["Ga", 0.8333, 0.1667, 0.4876], ["N", 0.1667, 0.6667, 0.474], ["N", 0.3333, 1.0, 0.474], ["N", 0.1667, 0.1667, 0.474], ["N", 0.3333, 0.5, 0.474], ["N", 0.5, 0.8333, 0.474], ["N", 0.5, 0.3333, 0.474], ["N", 0.6667, 0.6667, 0.474], ["N", 0.8333, 1.0, 0.474], ["N", 0.6667, 0.1667, 0.474], ["N", 0.8333, 0.5, 0.474], ["N", 0.0, 0.8333, 0.474], ["N", 1.0, 0.3333, 0.474], ["Ga", 0.1667, 0.6667, 0.4322], ["Ga", 0.3333, 1.0, 0.4322], ["Ga", 0.1667, 0.1667, 0.4322], ["Ga", 0.3333, 0.5, 0.4322], ["Ga", 0.5, 0.8333, 0.4322], ["Ga", 0.5, 0.3333, 0.4322], ["Ga", 0.6667, 0.6667, 0.4322], ["Ga", 0.8333, 1.0, 0.4322], ["Ga", 0.6667, 0.1667, 0.4322], ["Ga", 0.8333, 0.5, 0.4322], ["Ga", 0.0, 0.8333, 0.4322], ["Ga", 1.0, 0.3333, 0.4322], ["N", 0.0, 0.5, 0.4186], ["N", 0.1667, 0.8333, 0.4186], ["N", 0.0, 0.0, 0.4186], ["N", 0.1667, 0.3333, 0.4186], ["N", 0.3333, 0.6667, 0.4186], ["N", 0.3333, 0.1667, 0.4186], ["N", 0.5, 0.5, 0.4186], ["N", 0.6667, 0.8333, 0.4186], ["N", 0.5, 0.0, 0.4186], ["N", 0.6667, 0.3333, 0.4186], ["N", 0.8333, 0.6667, 0.4186], ["N", 0.8333, 0.1667, 0.4186], ["Ga", 0.0, 0.5, 0.3768], ["Ga", 0.1667, 0.8333, 0.3768], ["Ga", 0.0, 0.0, 0.3768], ["Ga", 0.1667, 0.3333, 0.3768], ["Ga", 0.3333, 0.6667, 0.3768], ["Ga", 0.3333, 0.1667, 0.3768], ["Ga", 0.5, 0.5, 0.3768], ["Ga", 0.6667, 0.8333, 0.3768], ["Ga", 0.5, 0.0, 0.3768], ["Ga", 0.6667, 0.3333, 0.3768], ["Ga", 0.8333, 0.6667, 0.3768], ["Ga", 0.8333, 0.1667, 0.3768], ["N", 0.1667, 0.6667, 0.3632], ["N", 0.3333, 1.0, 0.3632], ["N", 0.1667, 0.1667, 0.3632], ["N", 0.3333, 0.5, 0.3632], ["N", 0.5, 0.8333, 0.3632], ["N", 0.5, 0.3333, 0.3632], ["N", 0.6667, 0.6667, 0.3632], ["N", 0.8333, 1.0, 0.3632], ["N", 0.6667, 0.1667, 0.3632], ["N", 0.8333, 0.5, 0.3632], ["N", 0.0, 0.8333, 0.3632], ["N", 1.0, 0.3333, 0.3632], ["H", 0.3333, 1.0, 0.3414], ["H", 0.1667, 0.1667, 0.3414], ["H", 0.3333, 0.5, 0.3414], ["H", 0.5, 0.8333, 0.3414], ["H", 0.6667, 0.6667, 0.3414], ["H", 0.6667, 0.1667, 0.3414], ["H", 0.8333, 0.5, 0.3414], ["H", 0.0, 0.8333, 0.3414], ["H", 1.0, 0.3333, 0.3414], ["Ga", 0.0012, 0.4976, 0.0029], ["Ga", 0.1677, 0.8305, 0.0], ["Ga", 0.9952, 0.9985, 0.999], ["Ga", 0.1673, 0.3341, 0.0005], ["Ga", 0.3395, 0.6729, 0.9969], ["Ga", 0.3256, 0.1641, 0.9971], ["Ga", 0.5043, 0.4988, 0.0036], ["Ga", 0.6626, 0.8346, 0.0015], ["Ga", 0.4946, 0.0002, 0.0001], ["Ga", 0.6659, 0.3281, 0.9972], ["Ga", 0.8378, 0.6667, 0.9999], ["Ga", 0.8342, 0.165, 0.0014], ["N", 0.1707, 0.6651, 0.0138], ["N", 0.3283, 0.0017, 0.0132], ["N", 0.1628, 0.1656, 0.013], ["N", 0.335, 0.5022, 0.0127], ["N", 0.4972, 0.8354, 0.0147], ["N", 0.4972, 0.3247, 0.013], ["N", 0.6731, 0.6715, 0.0141], ["N", 0.832, 0.9989, 0.0146], ["N", 0.6665, 0.1658, 0.0128], ["N", 0.8311, 0.4965, 0.0137], ["N", 0.001, 0.8342, 0.0129], ["N", 0.0011, 0.3315, 0.0147], ["Ga", 0.1686, 0.6672, 0.0552], ["Ga", 0.3325, 0.0008, 0.0549], ["Ga", 0.1665, 0.1662, 0.0548], ["Ga", 0.3329, 0.5012, 0.0549], ["Ga", 0.4989, 0.8334, 0.0555], ["Ga", 0.4994, 0.3303, 0.0548], ["Ga", 0.6687, 0.6684, 0.0557], ["Ga", 0.8335, 0.9998, 0.0556], ["Ga", 0.6663, 0.1668, 0.0548], ["Ga", 0.832, 0.4991, 0.0553], ["Ga", 0.0001, 0.8337, 0.0549], ["Ga", 0.0003, 0.3328, 0.056], ["N", 0.0, 0.5, 0.069], ["N", 0.1667, 0.8333, 0.069], ["N", 0.0, 0.0, 0.069], ["N", 0.1667, 0.3333, 0.069], ["N", 0.3333, 0.6667, 0.069], ["N", 0.3333, 0.1667, 0.069], ["N", 0.5, 0.5, 0.069], ["N", 0.6667, 0.8333, 0.069], ["N", 0.5, 0.0, 0.069], ["N", 0.6667, 0.3333, 0.069], ["N", 0.8333, 0.6667, 0.069], ["N", 0.8333, 0.1667, 0.069], ["Ga", 0.0, 0.5, 0.1108], ["Ga", 0.1667, 0.8333, 0.1108], ["Ga", 0.0, 0.0, 0.1108], ["Ga", 0.1667, 0.3333, 0.1108], ["Ga", 0.3333, 0.6667, 0.1108], ["Ga", 0.3333, 0.1667, 0.1108], ["Ga", 0.5, 0.5, 0.1108], ["Ga", 0.6667, 0.8333, 0.1108], ["Ga", 0.5, 0.0, 0.1108], ["Ga", 0.6667, 0.3333, 0.1108], ["Ga", 0.8333, 0.6667, 0.1108], ["Ga", 0.8333, 0.1667, 0.1108], ["N", 0.1667, 0.6667, 0.1244], ["N", 0.3333, 1.0, 0.1244], ["N", 0.1667, 0.1667, 0.1244], ["N", 0.3333, 0.5, 0.1244], ["N", 0.5, 0.8333, 0.1244], ["N", 0.5, 0.3333, 0.1244], ["N", 0.6667, 0.6667, 0.1244], ["N", 0.8333, 1.0, 0.1244], ["N", 0.6667, 0.1667, 0.1244], ["N", 0.8333, 0.5, 0.1244], ["N", 0.0, 0.8333, 0.1244], ["N", 1.0, 0.3333, 0.1244], ["Ga", 0.1667, 0.6667, 0.1662], ["Ga", 0.3333, 1.0, 0.1662], ["Ga", 0.1667, 0.1667, 0.1662], ["Ga", 0.3333, 0.5, 0.1662], ["Ga", 0.5, 0.8333, 0.1662], ["Ga", 0.5, 0.3333, 0.1662], ["Ga", 0.6667, 0.6667, 0.1662], ["Ga", 0.8333, 1.0, 0.1662], ["Ga", 0.6667, 0.1667, 0.1662], ["Ga", 0.8333, 0.5, 0.1662], ["Ga", 0.0, 0.8333, 0.1662], ["Ga", 1.0, 0.3333, 0.1662], ["N", 0.0, 0.5, 0.1798], ["N", 0.1667, 0.8333, 0.1798], ["N", 0.0, 0.0, 0.1798], ["N", 0.1667, 0.3333, 0.1798], ["N", 0.3333, 0.6667, 0.1798], ["N", 0.3333, 0.1667, 0.1798], ["N", 0.5, 0.5, 0.1798], ["N", 0.6667, 0.8333, 0.1798], ["N", 0.5, 0.0, 0.1798], ["N", 0.6667, 0.3333, 0.1798], ["N", 0.8333, 0.6667, 0.1798], ["N", 0.8333, 0.1667, 0.1798], ["Ga", 0.0, 0.5, 0.2216], ["Ga", 0.1667, 0.8333, 0.2216], ["Ga", 0.0, 0.0, 0.2216], ["Ga", 0.1667, 0.3333, 0.2216], ["Ga", 0.3333, 0.6667, 0.2216], ["Ga", 0.3333, 0.1667, 0.2216], ["Ga", 0.5, 0.5, 0.2216], ["Ga", 0.6667, 0.8333, 0.2216], ["Ga", 0.5, 0.0, 0.2216], ["Ga", 0.6667, 0.3333, 0.2216], ["Ga", 0.8333, 0.6667, 0.2216], ["Ga", 0.8333, 0.1667, 0.2216], ["N", 0.1667, 0.6667, 0.2352], ["N", 0.3333, 1.0, 0.2352], ["N", 0.1667, 0.1667, 0.2352], ["N", 0.3333, 0.5, 0.2352], ["N", 0.5, 0.8333, 0.2352], ["N", 0.5, 0.3333, 0.2352], ["N", 0.6667, 0.6667, 0.2352], ["N", 0.8333, 1.0, 0.2352], ["N", 0.6667, 0.1667, 0.2352], ["N", 0.8333, 0.5, 0.2352], ["N", 0.0, 0.8333, 0.2352], ["N", 1.0, 0.3333, 0.2352], ["H", 0.3333, 1.0, 0.257], ["H", 0.1667, 0.1667, 0.257], ["H", 0.3333, 0.5, 0.257], ["H", 0.5, 0.8333, 0.257], ["H", 0.6667, 0.6667, 0.257], ["H", 0.6667, 0.1667, 0.257], ["H", 0.8333, 0.5, 0.257], ["H", 0.0, 0.8333, 0.257], ["H", 1.0, 0.3333, 0.257], ["Al", 0.6798, 0.4977, 0.9487], ["Al", 0.173, 0.2749, 0.8331], ["O", 0.8572, 0.442, 0.7411], ["O", 0.5187, 0.5229, 0.638], ["O", 0.0101, 0.4866, 0.963], ["O", 0.2844, 0.792, 0.6975], ["O", 0.3202, 0.2631, 0.8466], ["Y", 0.2586, 0.5411, 0.773], ["O", 0.4647, 0.9935, 0.9617], ["O", 0.073, 0.5813, 0.7829], ["Al", 0.2295, 0.6139, 0.6968], ["Y", 0.7417, 0.4015, 0.8385], ["O", 0.9432, 0.5901, 0.8538], ["O", 0.8554, 0.0559, 0.8707], ["O", 0.0912, 0.1256, 0.8111], ["O", 0.6189, 0.3259, 0.7057], ["O", 0.8265, 0.5623, 0.8002], ["O", 0.3852, 0.7007, 0.9584], ["O", 0.3607, 0.2066, 0.639], ["Y", 0.9453, 0.7606, 0.8258], ["O", 0.4843, 0.6072, 0.7611], ["Al", 0.7231, 0.0621, 0.8499], ["O", 0.7078, 0.2029, 0.8602], ["O", 0.5625, 0.739, 0.8994], ["O", 0.2343, 0.1839, 0.7524], ["O", 0.6742, 0.0275, 0.9237], ["Y", 0.6468, 0.5888, 0.7843], ["O", 0.045, 0.5072, 0.6955], ["O", 0.3556, 0.0192, 0.7457], ["Y", 0.5499, 0.1739, 0.6664], ["Al", 0.7951, 0.9987, 0.9442], ["O", 0.8359, 0.6775, 0.6381], ["O", 0.0187, 0.5286, 0.6364], ["O", 0.7367, 0.6033, 0.7438], ["O", 0.8231, 0.7832, 0.8636], ["O", 0.6747, 0.3409, 0.9571], ["Al", 0.9994, 0.9647, 0.9251], ["O", 0.407, 0.8679, 0.9108], ["O", 0.865, 0.1751, 0.962], ["O", 0.5846, 0.4793, 0.8394], ["Y", 0.4711, 0.5914, 0.9326], ["O", 0.787, 0.3116, 0.7956], ["O", 0.9058, 0.231, 0.7046], ["O", 0.1596, 0.8581, 0.6375], ["O", 0.2192, 0.2293, 0.6927], ["Y", 0.2996, 0.9756, 0.9284], ["O", 0.6697, 0.8361, 0.6393], ["O", 0.5762, 0.7668, 0.7044], ["Al", 0.8908, 0.474, 0.779], ["O", 0.7483, 0.0634, 0.8131], ["O", 0.4791, 0.989, 0.6367], ["O", 0.3484, 0.0707, 0.6926], ["Y", 0.0077, 0.684, 0.6635], ["O", 0.0871, 0.1438, 0.9125], ["O", 0.279, 0.1504, 0.9575], ["Y", 0.8898, 0.0133, 0.7912], ["O", 0.9547, 0.9886, 0.9605], ["Y", 0.7246, 0.9953, 0.7173], ["Al", 0.8376, 0.9792, 0.6511], ["Al", 0.9659, 0.3874, 0.7248], ["O", 0.8305, 0.126, 0.6379], ["O", 0.9897, 0.9988, 0.6355], ["Al", 0.4505, 0.9593, 0.7658], ["O", 0.1422, 0.873, 0.8006], ["O", 0.3293, 0.7823, 0.7718], ["O", 0.7098, 0.4108, 0.8849], ["Al", 0.2416, 0.9096, 0.7154], ["Y", 0.329, 0.4099, 0.6629], ["O", 0.291, 0.5561, 0.7246], ["Y", 0.176, 0.0437, 0.662], ["Y", 0.485, 0.3608, 0.8846], ["O", 0.0079, 0.5968, 0.9121], ["O", 0.6515, 0.8643, 0.963], ["Y", 0.0788, 0.1958, 0.728], ["O", 0.5457, 0.5092, 0.9661], ["O", 0.3204, 0.6068, 0.6665], ["Al", 0.4261, 0.39, 0.8212], ["Al", 0.2263, 0.2522, 0.937], ["O", 0.5979, 0.8942, 0.8602], ["Y", 0.0815, 0.5207, 0.8767], ["Al", 0.6696, 0.1345, 0.7912], ["Al", 0.7459, 0.4847, 0.7198], ["O", 0.8278, 0.6203, 0.6941], ["O", 0.9705, 0.3155, 0.9101], ["Al", 0.5144, 0.8882, 0.942], ["O", 0.8267, 0.9041, 0.9154], ["O", 0.8543, 0.6333, 0.9596], ["Al", 0.9971, 0.1986, 0.8877], ["O", 0.8435, 0.9263, 0.6863], ["O", 0.9058, 0.9955, 0.7446], ["Y", 0.6688, 0.215, 0.9078], ["O", 0.1325, 0.3299, 0.6389], ["O", 0.0858, 0.3147, 0.8595], ["O", 0.646, 0.5513, 0.9163], ["O", 0.2903, 0.6541, 0.8708], ["Y", 0.9183, 0.8076, 0.7261], ["O", 0.4559, 0.1699, 0.9045], ["O", 0.6055, 0.0347, 0.6881], ["Y", 0.4017, 0.2476, 0.7209], ["Al", 0.449, 0.7895, 0.8821], ["Y", 0.4745, 0.8397, 0.667], ["Al", 0.4726, 0.6094, 0.7236], ["Y", 0.2933, 0.1078, 0.7893], ["O", 0.4746, 0.341, 0.7899], ["Al", 0.9992, 0.3341, 0.9473], ["O", 0.0849, 0.8784, 0.6944], ["O", 0.4865, 0.4871, 0.701], ["O", 0.8112, 0.8011, 0.7979], ["Y", 0.9427, 0.3312, 0.658], ["Y", 0.8534, 0.6474, 0.8933], ["O", 0.0616, 0.359, 0.7515], ["Al", 0.7338, 0.8632, 0.8816], ["O", 0.635, 0.0288, 0.759], ["O", 0.1555, 0.3346, 0.9596], ["O", 0.3448, 0.3843, 0.915], ["O", 0.0768, 0.8759, 0.9127], ["Al", 0.159, 0.7633, 0.7753], ["O", 0.4893, 0.0734, 0.7959], ["O", 0.2882, 0.4271, 0.8117], ["O", 0.7244, 0.3178, 0.6386], ["Al", 0.0189, 0.6418, 0.9474], ["O", 0.1011, 0.7975, 0.7428], ["O", 0.154, 0.7972, 0.9616], ["Y", 0.675, 0.6615, 0.6687]]}, "definitions": "The barrier for holes is the channel's valence edge less the insulator's, and that for electrons is the insulator's conduction edge less the channel's. By our own rule, the glass's valence edge passes over one filled level for every 20 anions, which in oxides usually puts it 0.2 to 0.7 eV under the highest, and with nitrogen can put it further. Its conduction edge passes over up to as many empty levels that are spread over fewer than ten atoms.", "run_times": ["r²SCAN and HSE06 on the channel's crystal (4 atoms): 11 s on 16 vCPUs (Intel Xeon).", "melt, quench and vibrations of the glass with PET-MAD, 6 runs (110 atoms): 1,494 to 2,301 s each on 4 vCPUs (AMD EPYC).", "r²SCAN relaxation of the glass in the DFT code, 6 runs (110 atoms): 90 to 662 s each on 16 vCPUs (AMD EPYC, Intel Xeon).", "levels of the glass in the DFT code, once with HSE06 and twice with dielectric-dependent PBE0, 6 runs (110 atoms): 173 to 328 s each on 16 vCPUs (AMD EPYC, Intel Xeon).", "melt and quench of the insulator on the channel with PET-MAD, 10 runs (292 atoms): 1,172 to 1,667 s each on 16 vCPUs (AMD EPYC).", "r²SCAN relaxation of the stack in the DFT code, 10 runs (382 atoms): 294 to 657 s each on 16 vCPUs (AMD EPYC, Intel Xeon)."]}